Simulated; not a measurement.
{"formula": "BaZnOS", "space_group": "Cmcm", "property": "relaxed structure and ground state", "method": {"name": "PBE+D3", "program": "dft", "in_general": "The crystal is relaxed with density functional theory in a plane-wave PAW code, using PBE+D3, with spin. That is PBE, a GGA functional, with the D3(BJ) correction for dispersion forces. DFT starts from a learned potential's guess (PET-MAD or PET-OMat) where that lies near the starting structure, and from the starting structure too where the guess goes far. A few collinear magnetic orders are tried wherever a moment survives, and the relaxation keeps the starting symmetry unless such an order lowers it. All this is at 0 K, for perfectly ordered crystals, without zero-point energy, spin–orbit coupling or a Hubbard U."}, "values": {"volume_Å3_per_atom": 19.21, "density_g_per_cm3": 5.42, "formation_energy_eV_per_atom": -1.876, "band_gap_eV": 2.31, "least_direct_gap_eV": 2.42, "magnetic_order": "none"}, "structure": {"cell": {"a": 3.931, "b": 12.843, "c": 6.088}, "sites": [["Ba", "4c", 0, 0.3931, 0.25], ["Zn", "4c", 0, 0.1002, 0.25], ["O", "4a", 0, 0, 0], ["S", "4c", 0, 0.6959, 0.25]], "relaxed_in": "PBE+D3", "starting_structure": "a measured one from the Crystallography Open Database", "before_relaxation": {"space_group": "Cmcm", "cell": {"a": 3.962, "b": 12.854, "c": 6.117}, "sites": [["Ba", "4c", 0, 0.3921, 0.25], ["Zn", "4c", 0, 0.0978, 0.25], ["O", "4a", 0, 0, 0], ["S", "4c", 0, 0.6939, 0.25]]}}, "measured": ["Measured at 240 K: a = 3.962 Å, b = 12.854 Å and c = 6.117 Å (Broadley et al., Inorganic Chemistry, 2005; COD 4310117). The relaxed volume is 1.3% smaller. In the measured cell, the relaxed fractional coordinates put every atom within 0.04 Å of its measured place."], "notes_on_the_results": {"notes": ["Relaxed BaZnOS: space group Cmcm, 8 atoms in the primitive cell, 19.21 Å³ per atom, 5.42 g/cm³", "Neighbours: Ba has 4 O at 2.84 Å and 4 S (2 at 3.21 and 2 at 3.25 Å) [1 more S at 3.89 Å]. Zn has 2 O at 1.99 Å (100° apart) and 2 S at 2.32 Å [ZnO₂S₂ tetrahedron, angles 100 to 116°]. O has 2 Zn at 1.99 Å (180° apart) and 4 Ba at 2.84 Å. S has 2 Zn at 2.32 Å (116° apart) and 4 Ba (2 at 3.21 and 2 at 3.25 Å). The shortest Ba–Zn distance is 3.31 Å, Ba–Ba 3.93 Å and Zn–Zn 3.93 Å.", "Formation energy: −1.876 eV per atom, from bcc Ba (space group Im-3m), hcp Zn (space group P6_3/mmc), O₂ molecules and orthorhombic S₈ (space group Fddd).", "Magnetism: no moments survive from a start with parallel spins.", "Band gap (PBE+D3): 2.31 eV, indirect, from Γ to the zone-boundary point k = (0, 1, 0). The least direct gap is 2.42 eV, at Γ. Here k is in the reciprocal axes of the conventional cell."]}, "run_times": {"this_calculation": ["PBE+D3 single point, 2 runs (8 atoms): 6 s (60 k-points, spin-polarised) and 13 s (240 k-points) on 4 vCPUs (Intel Xeon).", "PBE+D3 relaxation (8 atoms, 60 k-points, 6 steps): 13 s on 4 vCPUs (Intel Xeon).", "PBE+D3 single point with band energies, 2 runs (8 atoms, 60 k-points): 8 s (bands at 8 k-points) and 17 s (bands at 83 k-points) on 4 vCPUs (Intel Xeon).", "s-dftd3, D3 dispersion energies at several volumes (8 atoms): 1 s on 4 vCPUs (AMD EPYC).", "Together these used 3.9 vCPU-minutes."]}}